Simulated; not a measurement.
{"formula": "Ti4PSe5", "space_group": "C2/m", "property": "orbital make-up of the electronic states", "method": {"name": "r²SCAN, with Löwdin's projections of the states", "program": "our DFT code", "known_error": "In our tests on 61 crystals, our DFT code and VASP agreed within 0.05 eV on a centre and 1 point on a share nine times in ten, but another choice of orbitals often changes a share by 10 to 60% of itself, and typically moves a centre by 0.1 eV, or by 0.3 for an early metal's d and 0.7 for a metal's p."}, "notes": ["Our DFT code projects the states on free atoms' orbitals, made orthogonal by Löwdin's method, and our own script averages over energy, so counts and shares are approximate.", "A shell's centre is the mean energy of the middle 80% of its filled states, over all its element's atoms, and its marks are the means around their 10% and 90% points. Its count includes its share of the bonds, so a formally empty shell has one too.", "Energies are from the Fermi level, and states are counted down to −17 eV. A shell may have gaps between its marks, so its centre is a mean and needn't be a level. Weight in a distant band can pull a mark far out, and the centre too.", "Densities of states are of both spins, and are converged to about 5%, except beside narrow peaks and in dips. Those at the Fermi level are averaged over about 0.1 eV, so beside a steep edge they take in its tail.", "The rest of the states lies in shells that aren't named, such as most elements' outer s, or in no orbital, as between the atoms. Most metals' empty p shells aren't projected on, so their neighbours' counts and shares take in part of that weight.", "These states are calculated without spin–orbit coupling, which would split Se 4p."], "structure": {"cell": {"a": 15.742, "b": 3.549, "c": 7.282, "beta": 101.92}, "sites": [["Ti", "4i", 0.1568, 0, 0.0761], ["Ti", "4i", 0.5006, 0, 0.2318], ["P", "2a", 0, 0, 0], ["Se", "2c", 0, 0, 0.5], ["Se", "4i", 0.3301, 0, 0.1739], ["Se", "4i", 0.3357, 0, 0.6725]], "relaxed_in": "r²SCAN", "starting_structure": "a calculated one from the Alexandria database"}, "values": {"filled_shells": {"Ti 3d": {"electrons_per_atom": 2.8, "centre_eV": -2.83, "lower_mark_eV": null, "upper_mark_eV": -0.3}, "P 3p": {"electrons_per_atom": 3.9, "centre_eV": -4.35, "lower_mark_eV": -5.8, "upper_mark_eV": -2.7}, "Se 4p": {"electrons_per_atom": 4.5, "centre_eV": -3.29, "lower_mark_eV": -5.2, "upper_mark_eV": -1.4}}, "states_at_the_fermi_level_per_eV_per_atom": 0.46, "mean_states_per_eV_per_atom_in_ranges_from_the_fermi_level": {"−1.5 to 0 eV": 0.38, "−0.3 to 0 eV": 0.48, "0 to 0.3 eV": 0.45, "0 to 1.5 eV": 1.05}, "shares_at_the_fermi_level_percent": {"Ti 3d": 78, "Se 4p": 17, "P 3p": 1, "the rest": 4}, "states_at_the_fermi_level_per_eV_per_atom_of_its_element": {"Ti 3d": 0.89, "P 3p": 0.029, "Se 4p": 0.16}}, "ground_state": {"method": "r²SCAN", "program": "our DFT code", "energy_above_hull_meV_per_atom": 50, "magnetic_order": "none"}, "notes_on_the_results": {"notes": ["Part of Ti 3d lies far down, among the s bands, which pull its lower mark down to −6.9 eV, so that isn't given as a value.", "Within 1.5 eV of the Fermi level the density of states, per eV and atom and averaged over about 0.1 eV, is highest (1.88) at +1.00 eV. Within 1.5 eV of the Fermi level it is lowest (0.28) at −1.00 eV."]}, "run_times": {"this_property": ["Our DFT code, r²SCAN single point with density of states (10 atoms, 500 k-points, 3,249-point k-mesh for the density of states): 76 s on 16 vCPUs (AMD EPYC)."]}}